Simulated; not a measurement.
{"formula": "V4Rh5Pt4", "space_group": "I4/m", "property": "magnetic ground state among collinear orders", "method": {"name": "r²SCAN", "program": "dft", "known_error": "On metals of V to Ni other than oxides and halides in our tests, it told rightly whether a magnet has a net moment or is an antiferromagnet in 82 of 96, made strong magnets' net moments 14% too large on average, and gave moments to 13 of 22 that have no magnetic order. Its competing phases and elements may have used any of our builds. Put on one zero, their energies agreed within 0.13 meV per atom in nine of ten, but about one magnetic run in fifty ended in another state."}, "notes": ["The moments are spins alone, and a site's is that within a sphere whose radius is about 0.4 of its atom's shortest bond.", "A label such as Rh1 counts that element's sites, in the structure's order.", "The values with spin–orbit coupling rest on a further run, with no atom moved and the spins started along c. All the others leave it out.", "The polarisation is averaged over about 0.1 eV.", "Moments that are too large can reverse the polarisation's sign, as they do in iron.", "In our tests r²SCAN made most magnetic metals' net moments too large, a few by over half. A weak moment can be several times too large, and even a large one may not be real."], "caution": "Some of these results are doubtful; see the notes after them.", "structure": {"cell": {"a": 9.737, "c": 3.838}, "sites": [["V", "8h", 0.1419, 0.2283, 0], ["Rh", "2a", 0, 0, 0], ["Rh", "8h", 0.3107, 0.4496, 0], ["Pt", "8h", 0.0889, 0.6228, 0]], "relaxed_in": "r²SCAN", "starting_structure": "a calculated one from the Alexandria database"}, "values": {"magnetic_order": "ferromagnetic", "kind_of_order_is_decided_in_this_method": true, "net_moment_μB_per_formula_unit": 2.52, "magnetisation_T": 0.16, "site_moments_μB": {"V": 0.79, "Rh1": -0.15, "Rh2": -0.19}, "spin_polarisation_at_fermi_level_percent": 23, "with_spin_orbit": {"sizes_of_spin_moments_μB": {"V": 0.77, "Rh": 0.18}, "net_spin_moment_μB_per_formula_unit": 2.46}, "without_it_on_the_same_k_points": {"sizes_of_spin_moments_μB": {"V": 0.8, "Rh": 0.18}, "net_spin_moment_μB_per_formula_unit": 2.56}, "list_of_orders": [{"order": "parallel spins", "energy_meV_per_magnetic_atom": 0}, {"order": "spins opposed in none of the V–V pairs at 2.88 Å and half at 3.70 Å", "energy_meV_per_magnetic_atom": 8.4}, {"order": "spins opposed in none of the V–V pairs at 2.88 Å and all at 3.70 Å", "energy_meV_per_magnetic_atom": 13.7}, {"order": "spins opposed in 1/4 of the V–V pairs at 2.88 Å and half at 3.70 Å (0.4 to 0.8 μB on V)", "energy_meV_per_magnetic_atom": 14.9}, {"order": "spins opposed in all of the V–V pairs at 2.88 Å and none at 3.70 Å (0.5 μB on V)", "energy_meV_per_magnetic_atom": 36}]}, "ground_state": {"method": "r²SCAN", "program": "dft", "energy_above_hull_meV_per_atom": 41}, "notes_on_the_results": {"notes": ["By their coarse meshes of k-points, the list's energies can be several meV off.", "This is the lowest state found from 11 collinear starts. The list's distances and energies, per V, are from rougher runs with fewer k-points, on the structure relaxed from parallel spins. With the full k-points, and relaxed only where that promised a gain, the best other state lies 7.5 meV per V higher. The list leaves out further states, from +15.2 up."]}}